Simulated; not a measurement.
{"formula": "Mg2CuAuAs2", "space_group": "Pm", "property": "band gap", "method": {"name": "HSE06, without phonons or spin–orbit coupling, but for the values that name the coupling", "program": "dft", "known_error": "In our tests HSE06 closed several narrow gaps, of up to 0.3 eV, and an optical one of 0.75 eV. A zero can also be false where the real crystal has a lower symmetry."}, "caution": "The crystal's structure or ground state is in some doubt; see the notes after the results.", "structure": {"cell": {"a": 7.443, "b": 4.268, "c": 14.188, "beta": 99.59}, "sites": [["Mg", "1a", 0, 0, 0], ["Mg", "1a", 0.241, 0, 0.7511], ["Mg", "1a", 0.4848, 0, 0.5008], ["Mg", "1a", 0.7431, 0, 0.2444], ["Mg", "1b", -0.0039, 0.5, 0.5029], ["Mg", "1b", 0.2399, 0.5, 0.242], ["Mg", "1b", 0.5007, 0.5, 0.0021], ["Mg", "1b", 0.757, 0.5, 0.7561], ["Cu", "1a", 0.1776, 0, 0.5656], ["Cu", "1a", 0.6882, 0, 0.0588], ["Cu", "1a", 0.9371, 0, 0.8163], ["Cu", "1b", 0.1832, 0.5, 0.0563], ["Au", "1a", 0.4281, 0, 0.309], ["Au", "1b", 0.4343, 0.5, 0.8134], ["Au", "1b", 0.6806, 0.5, 0.5667], ["Au", "1b", 0.9329, 0.5, 0.3117], ["As", "1a", 0.1218, 0, 0.3861], ["As", "1a", 0.3683, 0, 0.113], ["As", "1a", 0.6413, 0, 0.8805], ["As", "1a", 0.8877, 0, 0.6359], ["As", "1b", 0.1089, 0.5, 0.8782], ["As", "1b", 0.3501, 0.5, 0.6211], ["As", "1b", 0.6188, 0.5, 0.3754], ["As", "1b", 0.8705, 0.5, 0.1164]], "relaxed_in": "r²SCAN", "starting_structure": "a calculated one from the Open Quantum Materials Database"}, "values": {"band_gap_eV": 0.0, "band_gap_with_spin_orbit_eV": 0.0}, "ground_state": {"method": "r²SCAN", "program": "dft", "energy_above_hull_meV_per_atom": 61, "band_gap_eV": 0.0, "band_gap_with_spin_orbit_eV": 0.0, "magnetic_order": "none"}, "notes_on_the_results": {"notes": ["The valence and conduction bands overlap, by at least 0.07 eV.", "When HSE06 is made self-consistent with spin–orbit coupling, any gap is still under 0.05 eV.", "The remaining notes are on the crystal's structure and ground state.", "The ground state's bands, in r²SCAN, touch or overlap only slightly, and that functional can close a real gap."]}, "run_times": {"this_property": ["HSE06 single point with band energies (24 atoms, 40 k-points, bands at 9 k-points): 2.6 min on 32 vCPUs (Intel Xeon).", "HSE06+SOC single point with band energies (24 atoms, 40 k-points, bands at 3 k-points): 63 min on 8 vCPUs (Intel Xeon).", "Together these used 9.8 vCPU-hours."]}}